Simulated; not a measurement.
{"material": "amorphous Zr₅₈Ti₃₀Si₁₂ oxide", "nominal_atomic_percent": {"O": 66.67, "Si": 4.0, "Ti": 10.0, "Zr": 19.33}, "how_its_cells_were_made": "The learned potential PET-MAD-S 1.6 cooled 6 melts of about 100 atoms (starting temperature 3400 to 4000 K) at 76 to 89 K/ps, with its pressure corrected to DFT's, to 45% of their starting temperature, and then to 300 K in a few ps. VASP, in r²SCAN+rVV10 without spin, then relaxed each glass's atoms and volume at 0 K. Springs kept the hot anions from pairing. So fast a quench leaves more disorder than a real glass has, and the composition may really crystallise or unmix.", "cells": 6, "density": {"method": "The volume that VASP's r²SCAN+rVV10 gave after the learned potential's quench.", "known_error": "It was 4% from the measured density (root mean square) in 45 oxide glasses and dense films.", "g_per_cm3": 4.7}, "thermal_conductivity": {"method": "Calculated by the harmonic theory of Allen and Feldman, in r²SCAN+rVV10 without spin, by our plane-wave PAW DFT code. That relaxed each cell's atoms again at its volume, to 0.003 eV/Å, and found its force constants by perturbation theory, at 500 eV and Γ. They were interpolated to 4×4×4 wavevectors, with the long-ranged forces of the Born charges. A mode's diffusivity sums its couplings to the others by the heat flux, and we gave that sum's delta function a Gaussian's standard deviation of 1.2 meV, which is four spacings of the lower half of the modes. The modes have Bose–Einstein statistics, and the structure is frozen at every temperature. Anharmonicity, the long free paths of sound waves, any electrons' heat and a film's interfaces are left out.", "known_error": "It usually reads low, and it failed its check on films. For about 55 bulk oxide glasses at room temperature, it gave a median 0.8 of the measured value, and 0.65 to 1.1 for eight in ten. About a quarter of those were measured as diffusivities, which we multiplied by our own heat capacities. For 19 oxide and nitride films the median was 0.8 too, but that range was 0.5 to 1.6, and it predicted the changes between one laboratory's films no better than assuming none. In–Zn and In–Ga–Zn oxides read 0.45 to 0.75, and no oxide of Hf or Zr could be checked. Other temperatures are nearly unchecked, and the cold values can be much lower still, as Si₃N₄'s was at 100 K.", "numerical_tests": "In tests on three to fourteen oxide cells each, other k-points, a higher cutoff or HSE06 moved the value at 300 K by under 2%. Twice the atoms moved Al₂O₃'s by 2%, and SiO₂'s by −1 ± 8%. VASP's force constants, with our own sum, agreed within 3% in two cells.", "cautions": ["Some of these results are doubtful; see the notes after them."], "at_300_k_w_per_m_k": 1.01, "its_standard_error_over_the_cells": 0.02, "by_cell_at_300_k_w_per_m_k": {"1": 1.03, "2": 0.92, "3": 1.08, "4": 1.0, "5": 0.999, "6": 0.998}, "thermal_diffusivity_at_300_k_mm2_per_s": 0.404, "by_temperature_w_per_m_k": {"100 K": 0.468, "150 K": 0.674, "200 K": 0.824, "250 K": 0.93, "300 K": 1.01, "400 K": 1.1, "500 K": 1.16, "600 K": 1.19}, "notes_on_the_results": {"cautions": ["In cells 2 and 3, some interpolated modes away from Γ are imaginary, and are left out.", "In cell 3, halving or doubling the Gaussian changes the value at 100 K by 10%."]}}, "minimum_thermal_conductivity": {"method": "Cahill and Pohl's formula, for comparison, with the speeds of sound from Voigt's averages of VASP's r²SCAN+rVV10 elastic constants. For those a learned potential proposed how the ions follow a strain.", "known_error": "For about 75 oxides and nitrides, the value at 300 K was a median 1.0 times the measured one, and 0.7 to 1.6 for eight in ten. Such cells' Young's moduli average about a fifth under the measured ones, so the speeds are probably a tenth low.", "longitudinal_and_transverse_speeds_km_per_s": [6.14, 3.22], "at_300_k_w_per_m_k": 1.1, "at_high_temperature_w_per_m_k": 1.3}, "thermodynamics": {"method": "Our harmonic sums over the same r²SCAN+rVV10 modes of our DFT code, at constant volume.", "known_error": "They weren't checked against measurements. They leave out anharmonicity, expansion, the glass transition and the configurational entropy.", "heat_capacity_j_per_g_k": {"100 K": 0.194, "150 K": 0.312, "200 K": 0.406, "250 K": 0.476, "300 K": 0.529, "400 K": 0.597, "500 K": 0.637, "600 K": 0.662}, "vibrational_entropy_at_300_k_j_per_k_and_mole_of_atoms": 17.4, "zero_point_energy_mev_per_atom": 74.9}, "vibrations": {"method": "Our sums over the same harmonic r²SCAN+rVV10 modes and Allen–Feldman diffusivities of our DFT code, with the cells pooled. A participation ratio is 1 where all atoms share a mode's energy equally.", "known_error": "They weren't checked against measurements. In four cells of various glasses, VASP's wavenumbers agreed within about 5 cm⁻¹ (root mean square). So small a cell describes the lowest band poorly, and overstates a localised mode's participation ratio.", "columns": ["per cent of the modes", "their mean diffusivity in mm²/s", "per cent of the conductivity at 300 K", "their mean participation ratio at Γ", "per cent of the infrared intensity at Γ, by the Born charges of every cell"], "by_wavenumber_per_cm": {"0 to 100": [5.4, 0.82, 14.9, 0.27, 0.7], "100 to 200": [16.1, 0.499, 26.2, 0.36, 4.3], "200 to 300": [17.5, 0.397, 21.0, 0.45, 14.0], "300 to 400": [16.0, 0.347, 15.0, 0.45, 21.0], "400 to 500": [14.3, 0.299, 10.0, 0.39, 21.6], "500 to 600": [11.8, 0.283, 6.6, 0.34, 15.8], "600 to 700": [6.6, 0.306, 3.2, 0.3, 7.2], "700 to 800": [5.5, 0.28, 2.0, 0.21, 5.0], "800 to 900": [3.4, 0.195, 0.7, 0.1, 4.5], "900 to 1000": [2.4, 0.109, 0.2, 0.06, 3.5], "1000 to 1100": [1.1, 0.099, 0.1, 0.04, 2.2], "1100 to 1200": [0.1, 0.147, 0.0, 0.03, 0.2]}}, "dielectric_response": {"method": "Perturbation theory in r²SCAN+rVV10 by our DFT code, on a shifted 2×2×2 mesh, with the ions' part from the harmonic modes at Γ. One soft mode can dominate that part in a cell, so these are medians over every cell.", "known_error": "These weren't themselves checked against measurements. In 356 oxide cells both constants were a median 2% above those of a method in VASP, whose static constant erred by about 25% against measured oxides. That one was 1.6 to 1.8 times too high for five of nine films with much La or Zr, and only 0.4 to 0.6 of the four highest measured constants, those of Nb₂O₅, SrTa₂O₆, LaLuO₃ and a bismuth borate.", "electronic_dielectric_constant": 4.64, "static_dielectric_constant": 21.1, "mean_born_charges_e": {"O": -2.49, "Si": 3.75, "Ti": 4.85, "Zr": 5.29}}, "run_times": ["r²SCAN+rVV10 relaxation, perturbation theory with a field and Allen–Feldman sums in our DFT code, 6 runs (99 to 102 atoms): 365 to 561 s each on 16 vCPUs (AMD EPYC)."]}